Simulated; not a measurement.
{"step": "H in the O vacancy + H on a nearby anion → the vacancy + H₂, in a cell of charge +2", "site": "a vacancy of O", "place": "2.6 Å into the amorphous InGaZn₄O₇ from interface 2, amorphous InGaZn₄O₇ over amorphous Al₂O₃", "stack": "amorphous Al₂O₃ on amorphous InGaZn₄O₇", "series": ["the reactions of one O vacancy (at O139, a vacancy of O) in a stack of amorphous Al₂O₃ on amorphous InGaZn₄O₇, by the reagent", "the step H in the O vacancy + H on a nearby anion → the vacancy + H₂, in a cell of charge +2, at the O vacancy of amorphous InGaZn₄O₇ in a stack of amorphous Al₂O₃ on amorphous InGaZn₄O₇, by its depth at interface 2, amorphous InGaZn₄O₇ over amorphous Al₂O₃"], "model": "The clean cell has 273 atoms and is 11.0 × 11.0 Å in the plane. It repeats 14 Å of amorphous InGaZn₄O₇ and 11 Å of amorphous Al₂O₃, with no vacuum. The periodic stack has 14 Å of amorphous InGaZn₄O₇ and 11 Å of amorphous Al₂O₃, with two abrupt interfaces and no hydrogen. Both glasses were melted and quenched together, with walls to keep their cations from mixing, on the learned potential NEP89, and then annealed on the learned potential PET-MAD, while a restraint kept the layers from polarising along the normal. This one was chosen from 10 that r²SCAN relaxed, by their energies, gaps, built-in fields and odd coordinations. r²SCAN aged it by keeping whichever of 490 local disturbances lowered it, and relaxed its atoms and its period at a fixed area. The disorder of so small a cell leaves a built-in field of about 0.6 V/nm in the amorphous Al₂O₃, in r²SCAN. It is one model of many possible local structures.", "method": "Plane-wave PAW DFT in our DFT code, with waves that fade out about a cutoff of 510 eV and end at 561, the one k-point (¼, ¼, ¼) and 0.01 eV of Gaussian smearing. A model of springs sketched routes for this step, with its possible partners and the sides from which they meet. A learned potential followed those, and proposed 4 routes. The meta-GGA r²SCAN took a single point at each one's top, and relaxed the ends of each, with all atoms free in a fixed lattice. It ran a climbing-image nudged elastic band of five inner images on 3 of them, and the one with about the lowest top is given, with a preference for the named bonds and for low ends. That path dipped under an end, so it was run again from the dip. The screened hybrid HSE06 then relaxed that route's ends and band again. The values in the double range-separated hybrid HISS are single points on HSE06's structures. A charge's periodic images are removed by this study's own solution of Komsa and Pasquarello's model for layered dielectrics. A band edge is the bulk's in the same functional, lined up by the potential in its layer. Every functional's start, top and end were solved with a search for lower electronic states. This is one step at one site of one model, and another mechanism can be lower. The energies have no vibrations, tunnelling or temperature.", "known_errors": "Against 10 measured activation energies of H₂'s reaction with dangling bonds and of the H's loss, with zero-point terms, HSE06 was 0.35 eV off on average (16% of their size). That missed our marks, but beat predicting no change between like cases. The others' mean misses were: HISS 0.36 eV (17%), r²SCAN 0.39 eV (18%). At the Si and Ge of a channel, its barriers counted from H₂ in the gas were on average 0.33 eV too low (21%), and its energies to free an H atom 0.48 eV too high (18%). Some of the measured barriers count from H₂ dissolved in the oxide, which could move that first error by 0.1 eV (6%) either way. Those are all in Si, SiGe, SiC or SiO₂, and no other material's, passivant's or step's energy was checked. In 162 cases drawn at random, a wider search from another seed found a top over 0.1 eV lower in r²SCAN for 11, by up to 1.05 eV (65% of its barrier). In 124 cases, VASP's r²SCAN barrier on the same structures differed by 0.01 eV on average (0.9%).", "notes": ["In r²SCAN another route's start, with the reactants placed otherwise, lies 0.65 eV under this one's, so the barrier from there is that much higher."], "conventions": "The reaction energy is the end's less the start's. Each is this route's own local minimum, with the reactants or the products side by side, and their lowest form can lie well under it. Atoms keep their numbers in the clean stack, but for added ones and the site's own H, which follow those, and z runs across the layers. Each near atom is given in one periodic image, so a bond may cross the cell's edge. An IAO charge is an atom's charge in our DFT code's intrinsic atomic orbitals. This thin cell's gap is wider than the bulk's, so it can hold a carrier on atoms that it would leave in a thick layer.", "bonds_in_HSE06": {"broken": ["Ga11–O108", "In17–H274", "O120–H275"], "formed": ["Zn44–O120", "H274–H275"]}, "barrier_eV": {"HSE06": 0.46, "HISS": 0.47, "r²SCAN": 0.38}, "reverse_barrier_eV": {"HSE06": 0.44, "HISS": 0.48, "r²SCAN": 0.43}, "reaction_energy_eV": {"HSE06": 0.02, "HISS": -0.01, "r²SCAN": -0.05}, "agreement_of_the_functionals": {"spread_of_the_barrier": "0.09 eV, or 20% of HSE06's barrier", "all_give_the_reaction_energy_one_sign": false}, "paths": {"HSE06": {"distance_along_it_angstrom": [0.0, 0.56, 1.02, 1.59, 2.29, 2.92, 3.52], "uncorrected_energy_eV": [0.0, 0.01, 0.05, 0.48, 0.22, 0.16, 0.07], "lengths_angstrom": {"Ga11–O108": [2.26, 2.65, 2.68, 2.71, 2.8, 2.86, 2.93], "In17–H274": [1.79, 1.8, 1.82, 2.02, 2.29, 2.42, 2.46], "In20–H274": [3.15, 3.2, 3.2, 3.07, 3.35, 3.36, 3.32], "In21–H274": [2.86, 2.87, 2.93, 2.79, 2.72, 2.59, 2.52], "Zn44–O120": [3.58, 3.57, 3.62, 3.58, 3.2, 2.62, 2.12], "O120–H275": [0.97, 0.97, 0.99, 1.36, 2.1, 2.63, 2.78], "H274–H275": [2.06, 1.81, 1.5, 0.91, 0.76, 0.76, 0.76]}}, "r²SCAN": {"distance_along_it_angstrom": [0.0, 0.61, 1.05, 1.59, 2.23, 2.93, 3.5], "uncorrected_energy_eV": [0.0, 0.02, 0.07, 0.41, 0.2, 0.11, -0.01], "lengths_angstrom": {"Ga11–O108": [2.26, 2.64, 2.68, 2.69, 2.77, 2.86, 2.91], "In17–H274": [1.79, 1.8, 1.81, 2.01, 2.26, 2.41, 2.45], "In20–H274": [3.17, 3.22, 3.22, 3.08, 3.35, 3.38, 3.33], "In21–H274": [2.84, 2.88, 2.94, 2.79, 2.73, 2.59, 2.51], "Zn44–O120": [3.59, 3.61, 3.64, 3.6, 3.24, 2.58, 2.1], "O120–H275": [0.97, 0.98, 1.0, 1.37, 2.05, 2.64, 2.81], "H274–H275": [2.1, 1.79, 1.48, 0.91, 0.76, 0.76, 0.76]}}}, "hydrogen's_vibrations_in_r²SCAN": {"moving_atoms_with_all_others_held": ["H274", "H275"], "harmonic_modes_per_cm": {"start": [467, 597, 754, 1011, 1564, 3503], "top": ["486i", 394, 998, 1134, 1430, 2057], "end": [338, 377, 541, 655, 837, 4073]}, "zero_point_energy_to_add_eV": {"barrier": {"H": -0.117, "D": -0.083}, "reverse_barrier": {"H": -0.05, "D": -0.035}, "reaction_energy": {"H": -0.067, "D": -0.047}}}, "rates": {"about": "Estimates as (kT/h) exp(−barrier/kT), with any zero-point term above, and with no entropy or tunnelling. They are for atoms that already lie as at that end, so the supply of a reactant isn't in them. A barrier under 0.15 eV has none, nor has a path with no top between its ends, or an end that is held or that lies over a dip. The isotope ratio is from the harmonic partition functions of the modes above. An error of 0.1 eV is a factor of 18 at 125 °C, and of 6 at 400 °C.", "forward at 125 °C": {"log10_per_second": {"HSE06": 8.6, "HISS": 8.5, "r²SCAN": 9.6}, "spread_in_decades": 1.1, "rate_over_that_with_D_for_every_moving_H": 3.1}, "forward at 400 °C": {"log10_per_second": {"HSE06": 10.6, "HISS": 10.5, "r²SCAN": 11.2}, "spread_in_decades": 0.7, "rate_over_that_with_D_for_every_moving_H": 2.2}, "reverse at 125 °C": {"log10_per_second": {"HSE06": 8.0, "HISS": 7.5, "r²SCAN": 8.1}, "spread_in_decades": 0.6, "rate_over_that_with_D_for_every_moving_H": 2.3}, "reverse at 400 °C": {"log10_per_second": {"HSE06": 10.2, "HISS": 9.9, "r²SCAN": 10.3}, "spread_in_decades": 0.4, "rate_over_that_with_D_for_every_moving_H": 2.0}}, "electrons_in_HSE06": {"gap of amorphous InGaZn₄O₇, eV": 2.47, "start": {"iao_charges": {"H274": -0.24, "H275": 0.36, "In21": 1.16, "In17": 0.96, "In20": 1.26, "O120": -0.72}}, "top": {"iao_charges": {"H274": -0.17, "H275": 0.2, "In21": 1.15, "In17": 1.11, "In20": 1.26, "O120": -0.81}}, "end": {"iao_charges": {"H274": 0.05, "H275": 0.01, "In21": 1.12, "In17": 1.16, "In20": 1.24, "O120": -0.9}}}, "ends_in_HSE06": {"start": [{"atom": "H274", "bonds_angstrom": {"In17": 1.794}}, {"atom": "H275", "bonds_angstrom": {"O120": 0.969}}, {"atom": "In21", "bonds_angstrom": {"O224": 2.09, "O131": 2.094, "O271": 2.202, "O120": 2.207, "O108": 2.217}}, {"atom": "In17", "bonds_angstrom": {"H274": 1.794, "O260": 2.099, "O84": 2.12, "O240": 2.212, "O75": 2.215, "O226": 2.365}}, {"atom": "In20", "bonds_angstrom": {"O135": 2.056, "O109": 2.118, "O240": 2.136, "O226": 2.187, "O120": 2.193}}, {"atom": "O120", "bonds_angstrom": {"H275": 0.969, "In20": 2.193, "In21": 2.207, "In19": 2.397}, "bond_angles_degrees": [90.0, 92.9, 94.1, 103.3, 110.2, 146.0]}], "end": [{"atom": "H274", "bonds_angstrom": {"H275": 0.76}}, {"atom": "H275", "bonds_angstrom": {"H274": 0.76}}, {"atom": "In21", "bonds_angstrom": {"O224": 2.112, "O131": 2.126, "O120": 2.14, "O108": 2.186, "O271": 2.194}}, {"atom": "In17", "bonds_angstrom": {"O84": 2.034, "O260": 2.04, "O240": 2.124, "O75": 2.13, "O226": 2.265}}, {"atom": "In20", "bonds_angstrom": {"O135": 2.102, "O109": 2.141, "O120": 2.214, "O226": 2.229, "O240": 2.261}}, {"atom": "O120", "bonds_angstrom": {"Zn44": 2.116, "In21": 2.14, "In20": 2.214, "In19": 2.287}, "bond_angles_degrees": [90.6, 101.6, 101.9, 103.7, 116.9, 133.0]}]}, "near_atoms_in_HSE06_angstrom": {"start": {"H275": [-0.71, -0.64, -0.17], "H274": [0.5, 0.95, 0.35], "O120": [-0.16, -1.31, -0.59], "In21": [1.01, -1.73, 1.24], "In20": [-0.25, -0.21, -2.48], "O226": [-1.72, 1.02, -1.42], "In17": [0.06, 2.37, -0.65], "O108": [2.19, -0.01, 1.97], "Zn36": [-1.97, -0.44, 2.21], "O131": [-0.12, -0.96, 2.82], "O240": [0.9, 1.6, -2.54], "O97": [-2.8, -1.37, 0.61], "Zn59": [-3.23, 0.32, -0.37], "In19": [-1.9, -2.96, -0.51], "Ga11": [0.44, 0.83, 3.13], "O85": [-1.36, 1.29, 2.76], "Zn47": [2.83, 1.64, 0.93], "O271": [-0.62, -3.2, 1.39], "O75": [1.93, 3.31, 0.09], "O67": [3.09, -1.66, -0.72], "O260": [-0.73, 3.69, 0.78], "O109": [1.34, -1.38, -3.25], "O200": [1.39, 2.42, 2.74], "O113": [-2.1, -2.26, -2.65], "Ga6": [1.09, 3.93, 1.74], "O84": [-0.67, 3.58, -2.23], "O224": [2.59, -2.87, 1.98], "O135": [-1.27, -0.31, -4.26], "Al177": [0.03, 2.74, -3.77], "O69": [-0.68, -4.7, -0.81], "Zn44": [1.18, -4.51, -1.48], "Al152": [-1.67, -2.0, -4.39]}, "top, those over 0.1 Å from the start": {"H275": [0.0, 0.0, 0.0], "H274": [0.21, 0.79, 0.41], "O120": [-0.07, -1.25, -0.54], "In17": [0.0, 2.43, -0.74], "O108": [2.31, -0.11, 1.78], "In19": [-1.76, -2.81, -0.52], "Ga11": [0.27, 0.86, 3.29], "O85": [-1.48, 1.26, 2.81], "Zn47": [2.9, 1.56, 0.89], "O75": [1.89, 3.16, 0.08], "O67": [3.2, -1.71, -0.76], "O200": [1.32, 2.3, 2.71], "O113": [-2.03, -2.18, -2.64], "O84": [-0.63, 3.67, -2.29]}, "end, those over 0.1 Å from the start": {"H275": [-0.12, 0.55, 0.4], "H274": [0.57, 0.62, 0.7], "O120": [0.17, -1.94, -0.8], "In21": [0.94, -1.82, 1.2], "In20": [-0.25, -0.42, -2.35], "O226": [-1.59, 1.04, -1.33], "In17": [0.06, 2.5, -0.8], "O108": [2.31, -0.16, 1.59], "Ga11": [0.21, 0.86, 3.37], "O85": [-1.52, 1.23, 2.84], "Zn47": [2.97, 1.54, 0.82], "O271": [-0.72, -3.22, 1.49], "O75": [1.9, 3.11, 0.08], "O67": [3.3, -1.72, -0.82], "O260": [-0.71, 3.51, 0.8], "O200": [1.29, 2.23, 2.7], "O113": [-2.03, -2.16, -2.66], "Ga6": [1.03, 3.8, 1.75], "O84": [-0.62, 3.65, -2.34], "O224": [2.54, -2.96, 1.98], "O135": [-1.18, -0.27, -4.23], "Zn44": [0.99, -3.78, -1.46]}}, "other_routes_in_r²SCAN": ["Its top lies 0.31 eV over the given one's.", "Its top lies 0.38 eV over the given one's."], "run_times": ["r²SCAN relaxation in our DFT code (273 atoms): 41 s on 16 vCPUs (AMD EPYC).", "r²SCAN single point with a search for lower states in our DFT code, 4 runs (273 to 274 atoms): 131 to 218 s each on 16 vCPUs (AMD EPYC, Intel Xeon).", "sketches of the reaction's routes from a model of springs: 5 s on 2 vCPUs (AMD EPYC).", "searches for saddles and their ends with a learned potential, and not DFT (274 atoms): 33 s on one shared H100.", "r²SCAN single point in our DFT code, 4 runs (274 atoms): 45 to 85 s each on 16 vCPUs (AMD EPYC, Intel Xeon).", "r²SCAN relaxation of a reaction's end in our DFT code, 10 runs (274 atoms): 98 to 328 s each on 16 vCPUs (AMD EPYC, Intel Xeon).", "r²SCAN elastic band in our DFT code, 4 runs (274 atoms): 661 to 1,778 s each on 16 vCPUs (AMD EPYC, Intel Xeon).", "HSE06 relaxation in our DFT code (273 atoms): 400 s on 16 vCPUs (AMD EPYC).", "HSE06 single point with a search for lower states in our DFT code (273 atoms): 607 s on 32 vCPUs (AMD EPYC).", "HSE06 relaxation of a reaction's end in our DFT code, 2 runs (274 atoms): 15 s each on one H200.", "HSE06 elastic band in our DFT code (274 atoms): 83 s on one H200.", "HSE06 single point with a search for lower states in our DFT code, 3 runs (274 atoms): 36 to 48 s each on one H200.", "HISS single point with a search for lower states in our DFT code, 3 runs (274 atoms): 52 to 63 s each on one H200.", "HISS single point with a search for lower states in our DFT code (273 atoms): 625 s on 32 vCPUs (AMD EPYC).", "r²SCAN displacements of hydrogen in our DFT code, 3 runs (274 atoms): 262 to 307 s each on 16 vCPUs (AMD EPYC)."]}